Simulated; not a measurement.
{"formula": "MgCrSi2O6", "space_group": "C2/c", "property": "electric field gradients and quadrupole couplings", "method": {"name": "r²SCAN+U (U = 1 eV on Cr)", "program": "dft", "known_error": "In our tests on 74 crystals, none a known magnet or with a U, 83 quadrupole couplings lay typically 10% from the measured ones, but small ones can be far off, and in four salts with nearly degenerate d orbitals Fe's Mössbauer splittings were mostly 1.6 to 3 times too large."}, "notes": ["The gradients are for atoms at rest. Vzz is the tensor's principal value of largest size. A coupling is the size of eQVzz/h, for the isotope's tabulated quadrupole moment Q (Stone, IAEA, INDC(NDS)-0833, 2021). A site's number counts its element's sites in the structure's order.", "The gradients are those of the magnetic state, whose order, uneven filling of the orbitals or slight distortion can give a site a gradient or an asymmetry that the structure's symmetry forbids. Where it makes a site's atoms differ, the largest is given. An NQR line leaves out the hyperfine field of that order, which would split it.", "The remaining notes are on the crystal's structure and ground state.", "In our tests on oxides, the gap in r²SCAN with a U missed measured ones by 0.5 eV on average, and was about as often too wide as too narrow.", "r²SCAN+U can choose the wrong magnetic order, or give one to a crystal that really has none."], "caution": "Some of these results are doubtful; see the notes after them.", "structure": {"cell": {"a": 9.527, "b": 9.254, "c": 4.958, "beta": 103.1}, "sites": [["Mg", "4e", 0, 0.2727, 0.25], ["Cr", "4e", 0, 0.9035, 0.25], ["Si", "8f", 0.202, 0.4108, 0.7881], ["O", "8f", 0.1189, 0.2767, 0.6289], ["O", "8f", 0.123, 0.1023, 0.1402], ["O", "8f", 0.1536, 0.4441, 1.0856]], "relaxed_in": "r²SCAN+U (U = 1 eV on Cr)", "starting_structure": "a calculated one from the Materials Project"}, "values": {"sites": {"Mg": {"Vzz_1e21_V_per_m2": -3.79, "asymmetry": 0.07, "Vzz_axis": "towards a neighbouring O", "isotope": "25Mg", "quadrupole_coupling_size_MHz": 18.2, "highest_NQR_line_MHz": 5.46}, "Cr": {"Vzz_1e21_V_per_m2": 8.18, "asymmetry": 0.14, "isotope": "53Cr", "quadrupole_coupling_size_MHz": 29.7, "highest_NQR_line_MHz": 14.9}, "Si": {"Vzz_1e21_V_per_m2": -3.86, "asymmetry": 0.46}, "O1": {"Vzz_1e21_V_per_m2": 5.79, "asymmetry": 0.67, "isotope": "17O", "quadrupole_coupling_size_MHz": 3.59, "highest_NQR_line_MHz": 1.0}, "O2": {"Vzz_1e21_V_per_m2": 5.15, "asymmetry": 0.09, "isotope": "17O", "quadrupole_coupling_size_MHz": 3.19, "highest_NQR_line_MHz": 0.954}, "O3": {"Vzz_1e21_V_per_m2": 7.72, "asymmetry": 0.92, "isotope": "17O", "quadrupole_coupling_size_MHz": 4.78, "highest_NQR_line_MHz": 1.28}}}, "ground_state": {"method": "r²SCAN+U", "program": "dft", "energy_above_hull_meV_per_atom": 80, "magnetic_order": "antiferromagnetic"}, "notes_on_the_results": {"notes": ["Where the asymmetry is near 1, Vzz's sign and axis say little.", "The remaining notes are on the crystal's structure and ground state.", "The crystal's relaxation moved far from the starting structure.", "Another structure of this formula, one from the Materials Project in space group Pbca, lies 42 meV per atom below the crystal.", "The lowest calculated mixture of competing phases rests on the fitted energy of Cr, with which that metal's compounds are usually off by 0.1 eV for each of its atoms, and seldom by over 0.3. Alloys and other metal-rich compounds of Cr are left out in r²SCAN+U, and one of them might lower the mixture.", "The electrons with a U may settle in several states, and this is the lowest that a search found in this cell."]}, "run_times": {"this_property": ["r²SCAN+U single point with electric field gradients (40 atoms, 96 k-points, spin-polarised): 31 s on 16 vCPUs (AMD EPYC)."]}}